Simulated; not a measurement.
{"formula": "ZnHfF6", "space_group": "Fm-3m", "property": "infrared spectrum", "method": {"name": "r²SCAN, from the harmonic vibrations at Γ and the Born charges", "program": "dft", "known_error": "In our tests of r²SCAN on 200 measured infrared and Raman lines of 41 crystals, half of the frequencies were within 1.6% and nine in ten within 7%, soft ones worst, but no intensity was compared with a measurement."}, "notes": ["By symmetry, the optical modes are A1g + Eg + T2g, seen in Raman spectra alone; 3T1u, seen in infrared spectra alone; and T1g + T2u, seen in neither.", "Only a few kinds of bond are examined in naming a mode's motion, so it may also stretch others.", "The lines are at their harmonic, transverse frequencies, and a negative one is imaginary. Stability away from Γ wasn't calculated. Intensities are areas, averaged over directions and for a mole of the formula as it's written. A relative one has the largest as 100, and is null where symmetry forbids the line. Only the main shares of the kinetic energy are given.", "The values leave out spin–orbit coupling.", "The remaining notes are on the crystal's structure and ground state.", "The gap of a halide in r²SCAN is typically 25 to 35% too narrow, by our tests."], "caution": "Some of these results are doubtful; see the notes after them.", "structure": {"cell": {"a": 8.029}, "sites": [["Zn", "4a", 0, 0, 0], ["Hf", "4b", 0.5, 0.5, 0.5], ["F", "24e", 0.251, 0, 0]], "relaxed_in": "r²SCAN", "starting_structure": "a calculated one from the Open Quantum Materials Database"}, "values": {"infrared_active_lines": 3, "strongest_line_cm-1": null, "as_calculated_for_the_unstable_structure": {"strongest_line_cm-1": 508, "its_intensity_km_per_mol": 1803, "total_intensity_km_per_mol": 2542, "highest_polar_longitudinal_frequency_cm-1": 623, "lines": [{"frequency_cm-1": -33, "symmetry": "T1g", "relative_intensity": null, "raman_active": false, "kinetic_energy": "F 100%"}, {"frequency_cm-1": 130, "symmetry": "T2u", "relative_intensity": null, "raman_active": false, "kinetic_energy": "F 100%"}, {"frequency_cm-1": 168, "symmetry": "T1u", "relative_intensity": 41, "raman_active": false, "kinetic_energy": "F 72%, Zn 20%"}, {"frequency_cm-1": 236, "symmetry": "T1u", "relative_intensity": 0, "raman_active": false, "kinetic_energy": "Zn 62%, Hf 33%"}, {"frequency_cm-1": 247, "symmetry": "T2g", "relative_intensity": null, "raman_active": true, "kinetic_energy": "F 100%"}, {"frequency_cm-1": 494, "symmetry": "Eg", "relative_intensity": null, "raman_active": true, "kinetic_energy": "F 100%", "motion": "stretches Hf–F and Zn–F"}, {"frequency_cm-1": 508, "symmetry": "T1u", "relative_intensity": 100, "raman_active": false, "kinetic_energy": "F 91%", "motion": "stretches Hf–F and Zn–F"}, {"frequency_cm-1": 675, "symmetry": "A1g", "relative_intensity": null, "raman_active": true, "kinetic_energy": "F 100%", "motion": "stretches Hf–F and Zn–F"}]}}, "ground_state": {"method": "r²SCAN", "program": "dft", "energy_above_hull_meV_per_atom": 14, "magnetic_order": "none"}, "notes_on_the_results": {"notes": ["No line or strength counts as a value, since the structure is unstable.", "The Born charges, as means over directions and each element's atoms, are 2.57 for Zn, 4.61 for Hf and −1.20 for F. A line's dipole needn't follow from the mean Born charges, since their principal values run from −2.31 to −0.64 for F. A flat surface's strongest phonon polariton, at which the permittivity is −1, lies at 585 cm⁻¹.", "An imaginary frequency means that in r²SCAN the crystal would distort along that vibration. Moving the atoms along the vibration at 33i cm⁻¹ would lower the space group to I4/m, R-3 or C2/m, or further, depending on how its components are combined."]}, "run_times": {"this_property": ["r²SCAN DFPT Γ-point phonons, permittivity and Born charges with their ground state (8 atoms, 4×4×4 k-mesh, further k-points of its own for the field's response): 25 s on 4 vCPUs (AMD EPYC)."]}}